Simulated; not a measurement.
{"material": "amorphous Hf₄₈La₃₈Al₁₄ oxide", "family": "amorphous high-κ oxides", "design": {"base": "Hf", "second": "Al", "second_percent": 14, "third": "La", "third_percent": 38, "fourth": null, "fourth_percent": 0, "nitrogen": 0}, "nominal_atomic_percent": {"Al": 5.11, "Hf": 17.52, "La": 13.87, "O": 63.5}, "method": "One cell of this glass, which learned potentials quenched from the melt and DFT then relaxed. One cell's values scatter about the glass's. Springs kept the hot anions from pairing. So fast a quench leaves more disorder than a real glass has, and the composition may really crystallise or unmix. VASP then calculated the cells in r²SCAN+rVV10 at one k-point, without spin. A cell counts as relaxed if no force is over 0.15 eV/Å. A learned potential proposes how the ions follow a strain or a field, and directions in which it slides are pinned. That can leave one cell's modulus a fifth too high. The moduli are Voigt's averages, an upper bound. Neighbours are counted within 1.32 times the cation's usual distance to its three nearest anions, and their means are over the cations. The mean bond length averages each kind of bond's median. The formation energy is from the elements' crystals and molecules, whose runs had their own cutoff and k-meshes, with no correction. The electrons' responses are plain r²SCAN's. The spectrum is of independent electrons on a finer mesh, with the empty bands raised by HSE06's shift. Tauc's line is fitted where α is 30,000 to 200,000 per cm, and no gap is given where it ends well below the cells' lowest transitions. The index is at 633 nm, from ε∞ in a finite field, with that spectrum's dispersion.", "check_against_measurements": {"summary": "Against measurements on dense films and bulk glasses of oxides and oxynitrides, this method's mean error, and its root-mean-square error in a change, were: density 1% low and 5% (45 cases); Young's modulus 18% low and 21% (29 cases); index 1% high and 3% (34 cases); dielectric constant κ 3% low and 37% (76 cases); Tauc gap 13% low and 23% (31 cases, and 1 with no value). Over amorphous materials of all sorts, they were 1% high and 2% for 50 bond lengths, and 1% high and 13% for 53 coordination numbers. No formation energy or thermal conductivity was compared.", "properties": {"density": {"bar": "met", "least_change_taken_as_resolved": "12%"}, "Young's modulus": {"bar": "missed, with an error in a change of 21% (23% among films), against a bar of 11% and 64% for predicting no change", "least_change_taken_as_resolved": "26%"}, "refractive index": {"bar": "missed, with an error in a change of 4.1% among films, against a bar of 3.5% and 19% for predicting no change", "least_change_taken_as_resolved": "7%"}, "dielectric constant κ": {"bar": "missed, with an error in a change of 37% (45% among films), against a bar of 15% and 90% for predicting no change", "least_change_taken_as_resolved": "57%"}, "Tauc gap": {"bar": "missed, with an error in a change of 23%, against a bar of 9% and 39% for predicting no change", "least_change_taken_as_resolved": "26%"}, "mean bond length": {"bar": "missed, with an error in a change of 2.7% among films, against a bar of 2% and 22% for predicting no change", "least_change_taken_as_resolved": "4%"}, "mean coordination number": {"bar": "missed, with an error in a change of 13% (15% among films), against a bar of 10% and 69% for predicting no change", "least_change_taken_as_resolved": "17%"}}}, "known_limit": "In the comparison with measurements, five of nine films with much La or Zr had a calculated κ of 1.6 to 1.8 times the measured one, though two of LaLuO₃ had a third too little. So a rise in κ that comes from adding either may not be real.", "atoms_in_the_cell": {"Al": 5, "Hf": 17, "La": 13, "O": 61}, "density_g_per_cm3": 7.252, "youngs_modulus_gpa": 111.942, "mean_coordination": 6.114, "mean_bond_length_angstrom": 2.23, "formation_energy_ev_per_atom": -3.682, "static_dielectric_constant": 21.381, "refractive_index": 2.003, "tauc_gap_ev": 5.623, "bulk_modulus_gpa": 110.175, "shear_modulus_gpa": 42.063, "electronic_dielectric_constant": 3.904, "hse06_gap_between_levels_at_gamma_ev": 5.3, "failures": [], "structure_from_the_learned_potential": {"cubic_cell_side_angstrom": 11.094, "positions_angstrom": {"Al": [[4.178, 2.393, 8.163], [7.45, 8.652, 5.639], [10.026, 2.209, 5.77], [8.738, 6.589, 7.443], [7.813, 2.112, 3.32]], "Hf": [[1.207, 5.708, 2.361], [6.801, 6.219, 10.542], [7.167, 6.922, 3.056], [10.173, 10.218, 6.683], [3.629, 8.756, 2.795], [11.034, 8.428, 3.607], [6.595, 10.076, 2.425], [1.207, 10.198, 1.311], [4.671, 9.815, 11.01], [5.058, 8.041, 8.24], [8.069, 9.181, 8.94], [7.933, 3.253, 8.538], [4.547, 1.596, 3.848], [3.935, 6.908, 5.524], [2.464, 3.676, 5.363], [9.493, 8.114, 0.959], [2.229, 10.94, 9.163]], "La": [[6.004, 2.094, 0.129], [0.962, 7.494, 7.295], [4.444, 4.843, 2.45], [2.691, 10.649, 5.791], [9.205, 4.07, 0.692], [10.039, 0.89, 10.151], [6.803, 0.63, 6.438], [9.822, 5.333, 4.711], [0.648, 4.046, 8.226], [6.376, 4.57, 5.704], [2.436, 2.507, 0.233], [0.383, 2.236, 3.081], [2.659, 6.953, 10.69]], "O": [[5.296, 6.455, 6.898], [2.597, 1.675, 4.572], [3.052, 6.807, 2.665], [10.631, 4.591, 2.481], [9.58, 8.319, 7.752], [9.801, 3.485, 9.365], [4.929, 6.743, 9.857], [4.394, 2.532, 1.972], [8.132, 7.046, 5.797], [4.151, 2.89, 9.86], [7.737, 5.125, 3.792], [9.302, 7.352, 3.137], [2.932, 3.295, 7.274], [0.636, 6.636, 4.089], [10.454, 9.722, 2.039], [3.343, 8.1, 7.123], [8.913, 10.861, 8.171], [3.564, 0.696, 7.896], [9.311, 2.587, 4.187], [8.768, 6.424, 0.137], [0.731, 10.325, 10.493], [4.639, 10.768, 2.947], [6.472, 2.271, 4.477], [1.417, 6.076, 9.059], [2.369, 4.942, 0.792], [3.754, 8.743, 4.77], [6.505, 9.143, 7.09], [6.3, 5.998, 1.42], [1.074, 10.092, 7.664], [7.668, 8.496, 1.642], [6.203, 10.957, 0.627], [5.939, 2.632, 7.654], [1.216, 1.671, 9.38], [7.841, 1.71, 9.869], [0.396, 7.343, 1.313], [4.339, 3.714, 4.626], [6.661, 8.681, 4.058], [1.974, 4.077, 3.363], [7.743, 0.394, 3.064], [0.076, 8.912, 5.485], [4.809, 0.422, 5.495], [7.557, 7.151, 8.817], [7.076, 4.337, 10.174], [1.704, 9.446, 3.238], [3.51, 9.107, 9.405], [8.711, 2.268, 6.9], [1.736, 0.874, 1.844], [10.888, 0.706, 5.686], [10.393, 5.847, 7.08], [0.289, 3.405, 5.791], [6.116, 9.276, 9.639], [8.51, 10.058, 5.584], [9.134, 9.406, 10.564], [10.685, 2.252, 0.872], [2.816, 9.07, 0.871], [3.519, 0.353, 10.757], [7.954, 4.929, 7.402], [7.565, 2.898, 1.775], [2.412, 5.682, 5.877], [5.17, 8.603, 1.516], [5.377, 6.299, 4.128]]}}, "structure_relaxed_by_dft": {"cubic_cell_side_angstrom": 11.086, "positions_angstrom": {"Al": [[4.167, 2.398, 8.151], [7.441, 8.655, 5.631], [10.024, 2.197, 5.755], [8.728, 6.586, 7.431], [7.805, 2.11, 3.322]], "Hf": [[1.211, 5.719, 2.367], [6.796, 6.222, 10.537], [7.149, 6.915, 3.058], [10.17, 10.218, 6.689], [3.639, 8.758, 2.804], [11.011, 8.428, 3.612], [6.607, 10.065, 2.425], [1.208, 10.175, 1.322], [4.683, 9.806, 11.011], [5.048, 8.035, 8.233], [8.064, 9.173, 8.923], [7.933, 3.255, 8.527], [4.537, 1.59, 3.846], [3.924, 6.91, 5.529], [2.453, 3.673, 5.361], [9.486, 8.109, 0.959], [2.246, 10.928, 9.157]], "La": [[5.999, 2.083, 0.108], [0.952, 7.483, 7.276], [4.434, 4.833, 2.454], [2.648, 10.639, 5.766], [9.181, 4.065, 0.693], [10.037, 0.88, 10.16], [6.787, 0.628, 6.434], [9.805, 5.323, 4.7], [0.64, 4.038, 8.223], [6.366, 4.569, 5.693], [2.432, 2.499, 0.236], [0.386, 2.241, 3.078], [2.648, 6.954, 10.683]], "O": [[5.297, 6.459, 6.894], [2.582, 1.674, 4.564], [3.048, 6.806, 2.681], [10.63, 4.596, 2.47], [9.565, 8.316, 7.729], [9.791, 3.489, 9.372], [4.923, 6.751, 9.857], [4.399, 2.523, 1.967], [8.119, 7.047, 5.783], [4.148, 2.896, 9.845], [7.718, 5.109, 3.778], [9.286, 7.353, 3.137], [2.913, 3.295, 7.274], [0.631, 6.639, 4.093], [10.439, 9.714, 2.04], [3.323, 8.084, 7.123], [8.914, 10.856, 8.176], [3.564, 0.703, 7.88], [9.301, 2.595, 4.182], [8.765, 6.414, 0.145], [0.752, 10.313, 10.49], [4.635, 10.753, 2.937], [6.461, 2.266, 4.471], [1.387, 6.07, 9.068], [2.371, 4.946, 0.789], [3.754, 8.745, 4.779], [6.507, 9.137, 7.092], [6.291, 5.98, 1.42], [1.062, 10.101, 7.661], [7.661, 8.487, 1.634], [6.211, 10.944, 0.632], [5.936, 2.63, 7.645], [1.218, 1.67, 9.379], [7.834, 1.704, 9.849], [0.412, 7.359, 1.316], [4.333, 3.7, 4.632], [6.649, 8.686, 4.055], [1.985, 4.08, 3.356], [7.749, 0.386, 3.084], [0.084, 8.916, 5.487], [4.795, 0.41, 5.476], [7.568, 7.13, 8.811], [7.063, 4.339, 10.149], [1.702, 9.431, 3.245], [3.509, 9.113, 9.398], [8.719, 2.256, 6.893], [1.739, 0.862, 1.847], [10.896, 0.699, 5.659], [10.38, 5.839, 7.075], [0.289, 3.4, 5.775], [6.124, 9.251, 9.638], [8.506, 10.058, 5.583], [9.135, 9.389, 10.549], [10.684, 2.245, 0.874], [2.837, 9.081, 0.877], [3.548, 0.364, 10.737], [7.959, 4.919, 7.37], [7.554, 2.872, 1.767], [2.406, 5.673, 5.872], [5.181, 8.587, 1.522], [5.375, 6.308, 4.131]]}}, "run_times": ["melt and quench on the learned potential PET-MAD-S 1.6 (with VASP's single points, to correct its pressure), 6 runs (96 to 104 atoms): 7,357 to 9,866 s each on 4 vCPUs (AMD EPYC).", "r²SCAN+rVV10 relaxation in VASP, 6 runs (96 to 104 atoms): 677 to 2,571 s each on 16 vCPUs (AMD EPYC).", "r²SCAN response to a field in VASP, 4 runs (96 to 104 atoms): 1,416 to 2,311 s each on 16 vCPUs (Intel Xeon).", "r²SCAN+rVV10 force constants in VASP, 4 runs (96 to 104 atoms): 834 to 2,279 s each on 16 vCPUs (AMD EPYC).", "r²SCAN+rVV10 elastic constants in VASP, 6 runs (96 to 104 atoms): 1,589 to 4,162 s each on 16 vCPUs (AMD EPYC, Intel Xeon).", "HSE06 levels in VASP, 4 runs (96 to 104 atoms): 322 to 426 s each on 16 vCPUs (AMD EPYC, Intel Xeon).", "r²SCAN optical spectrum in VASP, 4 runs (96 to 104 atoms): 1,140 to 1,863 s each on 16 vCPUs (AMD EPYC)."]}